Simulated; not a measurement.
{"formula": "AgCuHgSiSe4", "space_group": "I-4", "property": "point defect", "of": {"defect": "Ag on Hg's site"}, "method": {"name": "r²SCAN supercell at one k-point, searched from several starting structures in PBEsol, corrected for its size, and set against HSE06's band edges", "program": "VASP 6.6.1, with our DFT code for the band edges and the permittivity, and pydefect 0.10.1 for the correction", "known_error": "This sort of defect wasn't checked systematically, but donors' levels deeper than 0.1 eV were 0.4 eV from measured ones on average, and anion vacancies' 0.6 eV; formation energies were 0.5 eV off for Schottky and Frenkel pairs, nearly all in halides, and a like calculation of neutral oxygen vacancies was 0.8 eV off."}, "notes": ["Charges from +1 to −3 were calculated, in a supercell of 48 atoms whose images lie 10.8 Å apart. There, at one mean-value k-point, away from Γ, VASP relaxed 13 defect structures with PBEsol, and then, with r²SCAN, the best at each charge that the defect held. A relaxation stops, often at its first step in the second functional, once it is predicted to gain under 4 meV more in the first or 8 meV in the second, and that gain is counted. One that runs out of steps may have up to 50 meV left. The size correction (after Kumagai and Oba) uses a static permittivity of 11.9 to 18.4 by axis, from our DFT code's perturbation theory with r²SCAN. That functional gives this crystal a direct gap of only 0.17 eV, so the permittivity is a rough one, from a coarse k-mesh that avoids the points of high symmetry.", "Where Ag has a partly filled d or f shell, its levels are less sure, since r²SCAN misplaces such a shell.", "The remaining notes are on the crystal's structure and ground state.", "r²SCAN puts Cu's and Ag's filled d levels too high, so such a compound's gap is typically 0.6 to 1.1 eV too narrow, and can close."], "caution": "Some of these results are doubtful; see the notes after them.", "structure": {"cell": {"a": 5.864, "c": 11.209}, "sites": [["Ag", "2a", 0, 0, 0], ["Cu", "2b", 0, 0, 0.5], ["Hg", "2c", 0, 0.5, 0.25], ["Si", "2d", 0, 0.5, 0.75], ["Se", "8g", 0.2034, 0.2641, 0.6251]], "relaxed_in": "r²SCAN", "starting_structure": "a calculated one from the Open Quantum Materials Database"}, "values": {"host_band_gap_eV": 0.85, "stable_charges": [0, -1], "transition_levels": [{"charges": "0/-1", "above_valence_band_eV": 0.04, "below_conduction_band_eV": 0.81, "kind": "probably a shallow acceptor"}], "formation_energy_with_fermi_level_at_valence_band_top_eV": {"0": 0.71, "-1": 0.75}, "formation_energy_with_fermi_level_in_mid_gap_eV": 0.33, "growth_for_these_energies": {"favours_the_defect": "most", "chemical_potentials_from_elements_at_0_K_eV": {"Ag": -0.03, "Hg": -0.06}, "in_equilibrium_with": ["the phases into which the crystal would decompose, in its place", "solid SiSe₂ from the Materials Project", "solid Ag₈SiSe₆ from Alexandria", "solid Hg₂SiSe₄ (structure by analogy)", "solid Cu₃SiSe₄ from OQMD"]}, "opposite_growth": {"chemical_potentials_from_elements_at_0_K_eV": {"Ag": 0.0, "Hg": 0.0}, "in_equilibrium_with": ["the phases into which the crystal would decompose, in its place", "elemental Hg", "solid Hg₂SiSe₄ (structure by analogy)", "solid Cu₂HgSiSe₄ from the Materials Project"], "adds_to_formation_energy_eV": 0.03}, "unpaired_electrons": {"0": 1, "-1": 0}}, "ground_state": {"method": "r²SCAN", "program": "our DFT code", "energy_above_hull_meV_per_atom": 8, "magnetic_order": "none"}, "notes_on_the_results": {"notes": ["Aligned by the mean electrostatic potential, HSE06's valence-band top lies 0.51 eV below r²SCAN's, and its conduction-band bottom 0.17 eV above r²SCAN's, whose gap is 0.17 eV with the supercell's settings. These values leave out spin–orbit coupling, which narrows the ground state's gap by 0.04 eV. Unless it is said below, a deep level stays put while those edges move, so its depth changes by that edge's shift.", "At a charge of 0 the hole has a wide orbital made of the band's own states, so that hole's energy is counted from the valence-band top, and moves with it from r²SCAN to HSE06.", "At a charge of −1, it has 4 Se at 2.65 to 2.69 Å, where Hg had 4 Se at 2.72 Å. At a charge of 0, with one unpaired electron, it has 4 Se at 2.67 to 2.70 Å, where Hg had 4 Se at 2.72 Å.", "These energies put the crystal 8 meV per atom above its competing phases of other formulas, which is within the functional's error, so it is taken as level with them, which narrows the chemical potentials' range or fixes them.", "With the Fermi level less than 0.10 eV below the conduction-band bottom its energy is below zero, so it would form until it had pushed the Fermi level back.", "The level (0/−1) is probably shallow, since nearly all of its depth is the correction for the cell's size. Only the nearest neighbours are listed, so longer bonds may be left out."]}, "run_times": {"this_property": ["Our DFT code, r²SCAN single point (8 atoms, 4×4×4 k-mesh): 10 s on 4 vCPUs (AMD EPYC).", "Our DFT code, HSE06 single point with band energies, 2 runs (8 atoms, 75 k-points): 58 s (bands at 2 k-points) and 87 s (bands at 3 k-points) on 16 vCPUs (AMD EPYC).", "Our DFT code, HSE06 single point (8 atoms, 75 k-points): 43 s on 16 vCPUs (AMD EPYC).", "Our DFT code, r²SCAN single point with band energies (8 atoms, 5×5×5 k-mesh, bands at 4 k-points): 13 s on 4 vCPUs (AMD EPYC).", "Our DFT code, r²SCAN DFPT permittivity and Born charges with their ground state (8 atoms, 4×4×4 k-mesh): 3.9 min on 16 vCPUs (AMD EPYC).", "Our DFT code, r²SCAN DFPT Γ-point phonons with their ground state (8 atoms, 4×4×4 k-mesh): 9.1 min on 16 vCPUs (AMD EPYC).", "pydefect, finite-size charge corrections, 12 runs: 2 to 3 s each on 4 vCPUs (AMD EPYC), summing to 30 s.", "Its runs, timed or not, include those on the perfect crystal, and any on an element, but not those behind its hull of competing phases."]}}